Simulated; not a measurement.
{"formula": "Ba3SbN", "space_group": "P6_3/mmc", "property": "point defect", "of": {"defect": "Sb vacancy"}, "method": {"name": "HSE06 supercell at one k-point, with the atoms held where r²SCAN+rVV10 left them after a search in PBEsol, and corrected for its size", "program": "VASP 6.6.1, with our DFT code for the band gap and the permittivities, and pydefect 0.10.1 for the correction", "known_error": "Seven anion vacancies' levels were 0.5 eV from measured ones on average."}, "notes": ["Charges from +3 to +1 were calculated, in a supercell of 50 atoms whose images lie 10.0 Å apart. There, at one mean-value k-point, away from Γ, VASP relaxed five defect structures with PBEsol, and then, with r²SCAN+rVV10, the best at each charge that the defect held. A relaxation stops, often at its first step in the second functional, once it is predicted to gain under 4 meV more in the first or 8 meV in the second, and that gain is counted. One that runs out of steps may have up to 50 meV left. The size correction (after Kumagai and Oba) uses a static permittivity of 25 to 49 by axis.", "A shallow level's depth isn't the hybrid's own, since the model takes its mass and permittivity from the study in r²SCAN.", "The remaining notes are on the crystal's structure and ground state.", "Without spin–orbit coupling, a narrow gap in r²SCAN+rVV10 of a compound of Sb, Te, Hg or Tl can be too wide as well as too narrow."], "caution": "Some of these results are doubtful; see the notes after them.", "structure": {"cell": {"a": 7.529, "c": 6.627}, "sites": [["Ba", "6h", 0.8396, 0.6792, 0.25], ["Sb", "2c", "1/3", "2/3", 0.25], ["N", "2a", 0, 0, 0]], "relaxed_in": "r²SCAN+rVV10", "starting_structure": "a calculated one from the Materials Project"}, "values": {"host_band_gap_eV": 1.43, "stable_charges": [2, 1, 0], "further_charges_may_be_stable": true, "transition_levels": [{"charges": "+2/+1", "above_valence_band_eV": 0.54, "below_conduction_band_eV": 0.89}, {"charges": "+1/0", "above_valence_band_eV": 1.43, "below_conduction_band_eV": 0.0, "kind": "shallow donor"}]}, "ground_state": {"method": "r²SCAN+rVV10", "program": "our DFT code", "energy_above_hull_meV_per_atom": 0, "magnetic_order": "none"}, "notes_on_the_results": {"notes": ["VASP then ran HSE06 on three of the defect's structures and on the perfect cell, with the atoms held. Those are the states that were stable in r²SCAN or might become so, and the hybrid hasn't tested any other charge. The valence-band top is the perfect cell's highest level, moved by r²SCAN's step from its k-point to the true top, and the gap of 1.4 eV is HSE06's by our DFT code. These values leave out spin–orbit coupling, which narrows the ground state's gap by 0.09 eV.", "As the Fermi level rises through the gap, the defect's charge goes from +2 to +1, then 0. (+2/+1) lies 0.54 eV above the valence-band top and 0.89 eV below the conduction-band bottom. (+1/0) is shallow: no supercell had that charge, and a hydrogen-like model with a calculated band mass of 0.36 free-electron masses binds it by under 0.01 eV. No negative state was found to be stable in the gap.", "Counting from the valence-band top, the study from r²SCAN+rVV10's energies, in the same gap, has (+2/+1) at 0.53 eV; (+1/0) shallow, under 0.01 eV from the conduction-band bottom by a hydrogen-like model.", "At a charge of +2, with one unpaired electron, its 12 nearest Ba (at first 3.77 to 4.01 Å away) move about 0.1 Å outwards. At a charge of +1, its 12 nearest Ba (at first 3.77 to 4.01 Å away) move about 0.05 Å outwards.", "No run was made at a charge of 0, so a deeper state there isn't ruled out. No run was made at a negative charge, since the search stops where PBEsol shows no level of the defect's own for more electrons, so such a state isn't ruled out.", "The remaining notes are on the crystal's structure and ground state.", "Learned potentials relaxed some other structures of this formula and put them higher, and DFT didn't calculate them, so one may still be lower."]}, "run_times": {"this_property": ["Our DFT code, r²SCAN single point, 2 runs (10 atoms): 8 s (36 k-points) and 11 s (150 k-points) on 4 vCPUs.", "Our DFT code, r²SCAN single point with band energies, 2 runs (10 atoms, 36 k-points): 10 s (bands at 3 k-points) and 16 s (bands at 40 k-points) on 4 vCPUs (AMD EPYC).", "Our DFT code, HSE06 single point with band energies (10 atoms, 4×4×4 k-mesh, bands at 2 k-points): 89 s on 16 vCPUs (AMD EPYC).", "Our DFT code, r²SCAN single point with band energies (10 atoms, 80 k-points, bands at 4 k-points): 9 s on 4 vCPUs (AMD EPYC).", "Our DFT code, r²SCAN DFPT Γ-point phonons, permittivity and Born charges with their ground state (10 atoms, 80 k-points, 252-point k-mesh for the density and further k-points of its own for the field's response): 62 s on 16 vCPUs (AMD EPYC).", "pydefect, finite-size charge corrections, 11 runs: 2 to 3 s each on 4 vCPUs (AMD EPYC), summing to 26 s.", "Its runs, timed or not, include those on the perfect crystal, and the semilocal search for the defect's structures."]}}